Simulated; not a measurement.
{"formula": "LiNbO2", "space_group": "P6_3/mmc", "property": "Raman spectrum", "method": {"name": "harmonic modes at Γ, from force constants, Born charges and Raman tensors by perturbation theory in r²SCAN, with Placzek's formula for a powder's areas at 532 nm and 300 K, off resonance", "program": "The DFT code, with our own scripts for the modes, their symmetries and their areas", "known_error": "In our tests on 40 insulators, half of 110 measured Raman lines were met within 1.4%, and nine in ten within 7%; the line of largest area was the one that is measured strongest in 8 of 10 crystals (whose spectra we took from memory), and no efficiency was set against a measured one."}, "notes": ["Strongest means of largest area. Widths aren't calculated, and a narrow line may stand taller.", "The remaining notes are on the crystal's structure and ground state.", "The gap in r²SCAN is typically 20 to 30% too narrow, by our tests."], "caution": "Some of these results are doubtful; see the notes after them.", "structure": {"cell": {"a": 2.903, "c": 10.436}, "sites": [["Li", "2a", 0, 0, 0], ["Nb", "2c", "1/3", "2/3", 0.25], ["O", "4f", "1/3", "2/3", 0.6232]], "relaxed_in": "r²SCAN", "starting_structure": "a measured one from the Crystallography Open Database"}, "values": {"lines_allowed_by_symmetry": 4, "strongest_line_cm-1": 448, "strongest_line_percent_of_area": 82, "strongest_line_efficiency_1e-9_per_cm_per_sr": 2500, "total_efficiency_1e-9_per_cm_per_sr": 3100, "lines": [{"frequency_cm-1": 71, "symmetry": "E2g", "area_percent_of_strongest": 1, "kinetic_energy_and_motion": "Nb 77%, O 23%"}, {"frequency_cm-1": 418, "symmetry": "E1g", "area_percent_of_strongest": 2, "kinetic_energy_and_motion": "O 100%; stretches Nb–O"}, {"frequency_cm-1": 448, "symmetry": "E2g", "area_percent_of_strongest": 100, "kinetic_energy_and_motion": "O 77%, Nb 23%; stretches Nb–O"}, {"frequency_cm-1": 643, "symmetry": "A1g", "area_percent_of_strongest": 18, "kinetic_energy_and_motion": "O 100%; stretches Nb–O"}], "optical_modes_by_where_symmetry_allows_them": {"Raman": "A1g + E1g + 2E2g", "infrared": "2A2u + 2E1u", "neither Raman nor infrared": "2B1g + 2B2u + 2E2u"}, "mean_electronic_permittivity": 8.26}, "ground_state": {"method": "r²SCAN", "program": "dft", "energy_above_hull_meV_per_atom": 0, "magnetic_order": "none"}, "notes_on_the_results": {"notes": ["With a least direct gap of only 1.84 eV in r²SCAN, the Raman strengths are rough, and in our test a gap of 1.2 eV gave ZnO the wrong strongest line. They grow fast as a gap narrows, so any error in the gap shows in them, and a laser of 2.33 eV that is near the real gap, or above it, gives other strengths, by resonance.", "A separate calculation of its harmonic spectrum, by frozen waves, found no imaginary mode at its own wavevectors."]}, "run_times": {"this_property": ["r²SCAN DFPT Γ-point phonons, permittivity and Born charges with their ground state (8 atoms, 243 k-points, 400-point k-mesh for the field's response in a reduced basis): 27 s on 16 vCPUs (AMD EPYC).", "r²SCAN DFPT Raman tensors and χ⁽²⁾ with their ground state (8 atoms, 192 k-points, 2,400-point k-mesh for the field's response in a reduced basis): 7.6 min on 16 vCPUs (AMD EPYC).", "Together these used 2.1 vCPU-hours."]}}